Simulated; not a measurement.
{"formula": "Ni(N2H4)3(NO3)2", "space_group": "P-3c1", "property": "dielectric response", "method": {"name": "r²SCAN+rVV10 finite displacements for the vibrations and the Born charges, by forces and Berry phases, and HSE06 perturbation theory for the electronic permittivity, at 0 K, in its magnetic order", "program": "dft", "known_error": "In our tests of this method on magnetic insulators in which HSE06 gave a value, most of them with a U, the electronic permittivity was typically 5% from the measured one (12 crystals, whose mean errors reached 10%), and the static one typically 7% (15, many measured at room temperature, whose mean errors reached 21%), but no tested crystal was molecular or hydrogen-bonded or was made of layers or chains."}, "notes": ["Perturbation theory here doesn't take r²SCAN with spin, so the electronic permittivity is HSE06's, on the same structure.", "Harmonic stretches of bonds to H lie several per cent above the real ones.", "Any group that turns in the real crystal, and would add to the static permittivity, is held here in one orientation.", "The indices and the reflectance, at normal incidence, hold well below the gap and above the vibrations, and the polarisability is by Clausius and Mossotti's relation. A single permittivity is a mean over directions, and the single index and the reflectance follow from the mean electronic permittivity. The principal indices are listed lowest first, and the birefringence is their spread.", "Tensors have x along a and y in the plane of a and b, and a Born tensor is that of the atom at its site's listed position, with a row for each direction of the field. An element's sites are numbered in the structure's order.", "The listed frequencies are harmonic, at Γ and transverse, with each degenerate set given once. Stability away from Γ wasn't calculated.", "The remaining notes are on the crystal's structure and ground state.", "Without a U, the gap in r²SCAN+rVV10 of a compound with moments on an open d shell can be several times too narrow.", "r²SCAN+rVV10 can choose the wrong magnetic order, or give one to a crystal that really has none."], "values": {"static_permittivity": 5.31, "electronic_permittivity": 2.66, "ionic_permittivity": 2.64, "refractive_index": 1.63, "principal_refractive_indices": [1.562, 1.666, 1.666], "birefringence": 0.104, "reflectance_below_the_gap": 0.058, "electronic_polarisability_Å3_per_formula_unit": 17.6, "static_permittivity_tensor": [[5.73, 0, 0], [0, 5.73, 0], [0, 0, 4.46]], "electronic_permittivity_tensor": [[2.78, 0, 0], [0, 2.78, 0], [0, 0, 2.44]], "born_charges_e": [{"site": "Ni", "mean": 1.49, "tensor": [[1.37, -0.03, 0], [0.03, 1.37, 0], [0, 0, 1.72]]}, {"site": "O", "mean": -1.13, "tensor": [[-1.48, -0.58, -0.05], [-0.61, -1.5, 0.05], [0, 0, -0.4]]}, {"site": "N1", "mean": 1.98, "tensor": [[2.95, -0.07, 0], [0.07, 2.95, 0], [0, 0, 0.05]]}, {"site": "N2", "mean": -0.45, "tensor": [[-0.41, 0.14, 0.07], [0.07, -0.59, 0.05], [0.18, 0.06, -0.36]]}, {"site": "H1", "mean": 0.36, "tensor": [[0.55, -0.07, -0.05], [-0.07, 0.32, 0.06], [-0.06, -0.01, 0.21]]}, {"site": "H2", "mean": 0.31, "tensor": [[0.28, 0.04, -0.02], [-0.03, 0.41, -0.11], [0.05, -0.07, 0.25]]}], "infrared_active_frequencies_cm-1": [73, 103, 112, 130, 139, 145, 157, 192, 234, 255, 300, 311, 369, 399, 427, 583, 615, 672, 726, 730, 814, 992, 1073, 1153, 1196, 1234, 1334, 1362, 1370, 1399, 1451, 1635, 1666, 1678, 3353, 3354, 3357, 3425, 3442, 3446], "permittivity_that_each_adds": [0.32, 0.62, 0.01, 0.07, 0.83, 0.08, 0.01, 0.0, 0.12, 0.09, 0.0, 0.0, 0.0, 0.0, 0.03, 0.01, 0.18, 0.0, 0.0, 0.0, 0.0, 0.0, 0.0, 0.0, 0.02, 0.02, 0.08, 0.0, 0.09, 0.01, 0.01, 0.0, 0.0, 0.01, 0.0, 0.0, 0.01, 0.0, 0.0, 0.01], "other_optical_frequencies_cm-1": [76, 81, 109, 109, 122, 136, 139, 141, 153, 154, 158, 179, 221, 243, 278, 283, 302, 311, 312, 363, 365, 381, 402, 567, 618, 649, 662, 698, 728, 731, 817, 822, 823, 979, 979, 994, 1074, 1074, 1077, 1153, 1193, 1217, 1242, 1261, 1356, 1369, 1370, 1418, 1426, 1440, 1450, 1623, 1649, 1668, 1679, 1704, 3356, 3358, 3360, 3361, 3374, 3427, 3432, 3434, 3443, 3448], "highest_polar_longitudinal_frequency_cm-1": 3452}, "structure": {"cell": {"a": 8.02, "c": 7.428}, "sites": [["Ni", "2b", 0, 0, 0], ["O", "12g", 0.1581, 0.5411, 0.1243], ["N", "4d", "1/3", "2/3", 0.1239], ["N", "12g", 0.0461, 0.2367, 0.8378], ["H", "12g", 0.006, 0.3254, 0.8999], ["H", "12g", 0.1346, 0.3238, 0.3111]], "relaxed_in": "r²SCAN+rVV10", "starting_structure": "a measured one from the Crystallography Open Database"}, "ground_state": {"method": "r²SCAN+rVV10", "program": "dft", "energy_above_hull_meV_per_atom": 377, "magnetic_order": "antiferromagnetic"}, "notes_on_the_results": {"notes": ["Of the 2.64 that the ions add to the mean permittivity, 0.83 comes from the vibration at 139 cm⁻¹ (kinetic energy 38% Ni, 36% O and 23% N), 0.62 from that at 103 cm⁻¹ (42% O, 32% N and 22% Ni) and 0.32 from that at 73 cm⁻¹ (96% O). The polar vibrations' mean frequency, weighted by what each adds and taken over inverse squares, is 123 cm⁻¹.", "The lowest optical vibration's kinetic energy is 96% O, and the highest one's 92% H.", "The structure's symmetry forbids piezoelectricity.", "For comparison, the crystal was relaxed again and calculated wholly in PBEsol, with a U of 6.2 eV on Ni, without dispersion forces. Its volume there is 2.1% larger. Its gap on the k-mesh is then 2.92 eV. That gives a mean electronic permittivity of 2.86 and a static one of 6.80, with the lowest vibration at 69 cm⁻¹. That relaxation, and any run in PBEsol with phonons or Berry phases, count in this record's times, but not in its values."]}, "run_times": {"this_property": ["r²SCAN+rVV10 finite-difference Γ-point phonons with their ground state (54 atoms, 48 k-points, spin-polarised): 24 min on 16 vCPUs (Intel Xeon).", "r²SCAN+rVV10 single point with Berry-phase polarisation, 28 runs (54 atoms, 4×4×4 k-mesh, spin-polarised): 17 to 85 s each on 16 vCPUs (Intel Xeon), summing to 24 min.", "HSE06 single point (54 atoms, 18 k-points, spin-polarised): 86 s on 16 vCPUs (Intel Xeon).", "HSE06 DFPT permittivity and Born charges with their ground state (54 atoms, 18 k-points, further k-points of its own for the field's response, spin-polarised): 6.7 min on 32 vCPUs (Intel Xeon).", "PBEsol+U single point (54 atoms, 3×3×3 k-mesh, spin-polarised): 14 s on 16 vCPUs (Intel Xeon).", "PBEsol+U relaxation, 2 runs (54 atoms, spin-polarised): 30 s (3×3×3 k-mesh, 9 steps) and 41 s (5×5×5 k-mesh, 2 steps) on 16 vCPUs (Intel Xeon).", "PBEsol+U single point with band energies, 3 runs (54 atoms, 5×5×5 k-mesh, spin-polarised): from 26 s (bands at 42 k-points) to 41 s (bands at 53 k-points) on 16 vCPUs (Intel Xeon), summing to 1.8 min.", "PBEsol+U DFPT Γ-point phonons, permittivity and Born charges with their ground state (54 atoms, 48 k-points, further k-points of its own for the field's response, spin-polarised): 5.8 min on 16 vCPUs (Intel Xeon).", "Together these used 19 vCPU-hours."]}}